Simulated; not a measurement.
{"formula": "La2Mg3Zn3", "space_group": "R3m", "property": "relaxed structure and formation energy", "method": {"name": "r²SCAN", "program": "dft", "known_error": "On alloys and other crystals with few anions or none in our tests, it missed measured formation enthalpies by 0.05 eV per atom and volumes by 1.5% on average. Its competing phases and elements may have used any of our builds. Put on one zero, their energies agreed within 0.13 meV per atom in nine of ten, but about one magnetic run in fifty ended in another state."}, "notes": ["A learned potential took the relaxation's first steps, and DFT finished it. No distortion of lower symmetry was looked for, except any that an order of spins or orbitals brings, so the crystal may be unstable against one.", "The hull is built from a list of measured and predicted phases of these elements, in the same method. Most of those were relaxed by a learned potential and then loosely by DFT, which in a few left the potential's cell as it was.", "The states at the Fermi level are averaged over about 0.1 eV.", "A label such as La1 counts that element's sites, in the structure's order.", "The formation energy is relative to double hcp La, hcp Mg and hcp Zn.", "Our list of phases has no other structure of this formula, so none was compared."], "values": {"formation_energy_eV_per_atom": -0.285, "energy_above_hull_meV_per_atom": 9, "cohesive_energy_eV_per_atom": 2.46, "band_gap_eV": 0.0, "states_at_fermi_level_per_eV_per_atom": 0.41, "unenhanced_sommerfeld_coefficient_mJ_per_K2_per_mol_of_atoms": 0.97, "density_g_per_cm3": 4.94, "volume_Å3_per_atom": 22.97, "magnetic_order": "none", "dimensions_of_bonding": 3, "is_polar": true, "nearest_neighbours_Å": {"Mg–Zn": 2.98, "La–Zn": 3.01, "Mg–Mg": 3.11}, "neighbours": {"La1": "5 Zn (1 at 3.01, 3 at 3.02 and 1 at 3.13 Å) and 6 Mg (3 at 3.17 and 3 at 3.53 Å)", "La2": "7 Zn (3 at 3.04, 1 at 3.09 and 3 at 3.19 Å) and 7 Mg (1 at 3.20, 3 at 3.48 and 3 at 3.61 Å)", "Mg1": "5 Zn (1 at 2.98, 3 at 3.04 and 1 at 3.06 Å), 3 Mg at 3.11 Å and 6 La (3 at 3.61 and 3 at 3.71 Å)", "Mg2": "4 Mg (3 at 3.11 and 1 at 3.20 Å), 4 La (3 at 3.17 and 1 at 3.20 Å) and 6 Zn (3 at 3.49 and 3 at 3.54 Å)", "Mg3": "7 Zn (3 at 3.10, 3 at 3.16 and 1 at 3.17 Å), 1 Mg at 3.20 Å and 6 La (3 at 3.48 and 3 at 3.53 Å)", "Zn1": "4 Mg (1 at 2.98 and 3 at 3.10 Å) and 4 La (1 at 3.01 and 3 at 3.04 Å)", "Zn2": "4 La (3 at 3.02 and 1 at 3.09 Å) and 4 Mg (1 at 3.06 and 3 at 3.16 Å)", "Zn3": "7 Mg (3 at 3.04, 1 at 3.17 and 3 at 3.49 Å) and 4 La (1 at 3.13 and 3 at 3.19 Å)"}, "shortest_distances_of_other_pairs_Å": {"Zn–Zn": 3.62}, "lowest_mixture_of_other_formulas": [{"formula": "LaMgZn2", "space_group": "Fm-3m", "share_of_atoms": 0.75, "formation_energy_eV_per_atom": -0.341, "structure_is_from": "the Materials Project"}, {"formula": "LaMg3", "space_group": "Fm-3m", "share_of_atoms": 0.25, "formation_energy_eV_per_atom": -0.152, "structure_is_from": "the Materials Project"}], "energy_above_that_mixture_meV_per_atom": 9}, "structure": {"cell": {"a": 5.063, "c": 24.833}, "sites": [["La", "3a", 0, 0, 0], ["La", "3a", 0, 0, 0.4887], ["Mg", "3a", 0, 0, 0.241], ["Mg", "3a", 0, 0, 0.6174], ["Mg", "3a", 0, 0, 0.7463], ["Zn", "3a", 0, 0, 0.121], ["Zn", "3a", 0, 0, 0.3641], ["Zn", "3a", 0, 0, 0.8739]], "relaxed_in": "r²SCAN", "before_relaxation": {"source": "a calculated one from the Alexandria database", "space_group": "R3m", "cell": {"a": 5.078, "c": 24.914}, "sites": [["La", "3a", 0, 0, 0], ["La", "3a", 0, 0, 0.4901], ["Mg", "3a", 0, 0, 0.2417], ["Mg", "3a", 0, 0, 0.6183], ["Mg", "3a", 0, 0, 0.7469], ["Zn", "3a", 0, 0, 0.1216], ["Zn", "3a", 0, 0, 0.3652], ["Zn", "3a", 0, 0, 0.8741]]}}, "notes_on_the_results": {"notes": ["The relaxed crystal is itself among the listed phases, one from Alexandria.", "No lower state came from starting with parallel or opposed spins."]}, "run_times": {"relaxation_and_ground_state": ["The learned potential PET-MAD, first guess at the structure, which DFT may not use (8 atoms): 14 s on 4 vCPUs (AMD EPYC).", "r²SCAN single point, 10 runs: from 9 s (8 atoms, 196 k-points, light settings) to 28 s (16 atoms, 98 k-points, spin-polarised, light settings) on 4 vCPUs (AMD EPYC), summing to 2.9 min.", "r²SCAN single point, 2 runs (16 atoms, 128 k-points, spin-polarised, light settings): 19 to 20 s each on 16 vCPUs (AMD EPYC).", "r²SCAN relaxation (8 atoms, 242 k-points, 4 steps): 10 s on 16 vCPUs (AMD EPYC).", "r²SCAN single point with band energies (8 atoms, 256 k-points, bands at 150 k-points): 15 s on 16 vCPUs (Intel Xeon).", "Together these used 29 vCPU-minutes."]}}